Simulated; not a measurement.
{"material": "monolayer SnSe on CoSi₂(111)", "family": "contacts to monolayer semiconductors", "design": {"channel": "SnSe", "contact": "CoSi2", "face": null}, "system": "monolayer SnSe on CoSi₂(111)", "channel": "SnSe", "contact": "CoSi₂", "contact_structure": "fluorite", "contact_face": "(111)", "method": "One unstrained sheet on a slab of the contact, relaxed in r²SCAN+rVV10 by our DFT code, with 0.1 eV of Gaussian smearing, from a structure that the learned potential PET-MAD had chosen and relaxed. The free sheet's HSE06 band edges, with spin–orbit shifts from r²SCAN in VASP, are placed by the electrostatic potential at the sheet's innermost atoms. The values are the cells' weighted mean.", "check_against_measurements": {"summary": "Against published spectra of 18 monolayers on clean conductors (such as those of Bruix et al.), hole barriers were 0.20 eV off (root mean square, and 0.64 at worst), and the change from one channel to another 0.13 eV off, while three monolayer transistors' electron barriers (Xing et al. and Liu et al.) were 0.16 to 0.63 eV under the calculated ones. The change from one contact to another is much less sure: in those spectra it was 0.23 eV off, no better than predicting no change (0.20), and in devices, mostly of thicker flakes that were calculated as one sheet, it was 0.34 eV off against 0.42, a gain that rests on one laboratory's series, with only 5 of 14 large calculated changes measured at half their size or more. One more measured contact gave no result, as its relaxation didn't settle. A later comparison, with one spectrum each of MoSSe, WSSe, PtTe₂, phosphorene, arsenene and PbI₂ (such as that of Sakano et al.), was worse: their hole barriers were 0.38 eV off (0.73 for phosphorene), and a change of channel 0.41 eV, against 0.73 for predicting none. Beyond those, only the dichalcogenides of Mo and W, PtSe₂, InSe and GaSe were compared. The other properties, the metallic compounds and most of the other contacts weren't.", "properties": {"electron barrier": {"bar": "missed, with an error of 0.23 eV in a change of contact in spectra, against 0.20 for predicting no change, though it met the bar in devices and, over all the spectra, for a change of channel", "least_change_taken_as_resolved": "0.45 eV"}, "hole barrier": {"bar": "missed, with an error of 0.23 eV in a change of contact in spectra, against 0.20 for predicting no change, though it met the bar in devices and, over all the spectra, for a change of channel", "least_change_taken_as_resolved": "0.45 eV"}}, "failed": {"a barrier's change between two contacts, against spectra": "an error in a change of 0.23 eV, against a bar of 0.40 and 0.20 for predicting no change, though it beat that against devices"}}, "limits": "This is an ideal, clean and static contact to an undoped sheet, unlike a metal that is evaporated straight onto one. The free sheet's edges are moved rigidly, which leaves out the contact's screening of the gap and the mixing of their states. Barriers read from transistors can be far lower. Only pure Fe, Co and Ni have spin, and no charge density wave is looked for, though a contact's free top layer can relax into one. The sheet can shift one thin slab's work function by up to about 0.3 eV.", "caution": "Some of these results are doubtful; see the notes after them.", "definitions": "The electron barrier is the sheet's conduction edge less the Fermi level, and the hole barrier the Fermi level less its valence edge. The spacing is between the two facing planes of atoms. The work of separation parts the two without letting either relax.", "free_sheet": {"structure": "puckered", "lattice_A": [4.163, 4.5], "ionisation_energy_eV": 4.752, "electron_affinity_eV": 3.206}, "values": {"electron_barrier_eV": 1.008, "hole_barrier_eV": 0.537, "work_function_of_slab_underside_eV": 5.291, "vacuum_level_change_on_adding_sheet_eV": -0.85, "rigid_work_of_separation_J_per_m2": 1.034, "spacing_between_outer_planes_A": 2.433}, "cells": [{"contact_thickness": "9 planes", "contact_strains": [0.0084, -0.0305], "area_A2": 131.15, "weight": 0.5, "values": {"electron_barrier_eV": 0.984, "hole_barrier_eV": 0.561, "work_function_of_slab_underside_eV": 5.337, "vacuum_level_change_on_adding_sheet_eV": -0.918, "rigid_work_of_separation_J_per_m2": 1.059, "spacing_between_outer_planes_A": 2.413}, "largest_force_eV_per_A": 0.033, "structure_from_learned_potential": {"cell_A": [[4.163, 9.0, 0.0], [-12.489, 4.5, 0.0], [0.0, 0.0, 27.492]], "symbols": ["Sn", "Sn", "Se", "Se", "Sn", "Sn", "Se", "Se", "Sn", "Sn", "Se", "Se", "Sn", "Sn", "Se", "Se", "Sn", "Sn", "Se", "Se", "Sn", "Sn", "Se", "Se", "Sn", "Sn", "Se", "Se", "Si", "Si", "Si", "Si", "Si", "Si", "Si", "Si", "Si", "Si", "Si", "Co", "Co", "Co", "Co", "Co", "Co", "Co", "Co", "Co", "Co", "Co", "Si", "Si", "Si", "Si", "Si", "Si", "Si", "Si", "Si", "Si", "Si", "Si", "Si", "Si", "Si", "Si", "Si", "Si", "Si", "Si", "Si", "Si", "Co", "Co", "Co", "Co", "Co", "Co", "Co", "Co", "Co", "Co", "Co", "Si", "Si", "Si", "Si", "Si", "Si", "Si", "Si", "Si", "Si", "Si", "Si", "Si", "Si", "Si", "Si", "Si", "Si", "Si", "Si", "Si", "Si", "Co", "Co", "Co", "Co", "Co", "Co", "Co", "Co", "Co", "Co", "Co", "Si", "Si", "Si", "Si", "Si", "Si", "Si", "Si", "Si", "Si", "Si"], "positions_A": [[-10.289, 12.452, 17.458], [-8.214, 14.744, 20.491], [-10.299, 12.873, 20.218], [-8.196, 15.068, 17.788], [-10.268, 16.976, 17.51], [-8.196, 19.244, 20.492], [-10.3, 17.364, 20.232], [-8.23, 19.596, 17.794], [-6.158, 12.549, 17.508], [-4.098, 14.781, 20.406], [-6.122, 12.875, 20.276], [-4.079, 15.1, 17.667], [-6.173, 17.008, 17.427], [-4.077, 19.238, 20.411], [-6.127, 17.369, 20.238], [-4.048, 19.596, 17.695], [-1.966, 7.997, 17.516], [0.123, 10.243, 20.465], [-1.985, 8.383, 20.218], [0.091, 10.602, 17.748], [-1.967, 12.4, 17.45], [0.118, 14.742, 20.457], [-1.989, 12.906, 20.111], [0.135, 15.081, 17.755], [-1.942, 16.88, 17.453], [0.1, 19.274, 20.452], [-1.96, 17.386, 20.129], [0.115, 19.616, 17.75], [0.752, 7.343, 14.493], [0.366, 3.664, 14.494], [-0.005, -0.015, 14.503], [-2.269, 9.372, 14.533], [-2.66, 5.699, 14.505], [-3.039, 2.02, 14.503], [-5.294, 11.415, 14.499], [-5.688, 7.758, 14.545], [-6.054, 4.057, 14.59], [-8.684, 9.806, 14.522], [-9.061, 6.099, 14.534], [-3.539, 7.636, 13.881], [-3.915, 3.951, 13.874], [-0.13, 9.267, 13.862], [-6.561, 9.687, 13.844], [-6.924, 5.988, 13.872], [-3.146, 11.305, 13.875], [2.902, 7.227, 13.884], [-9.957, 8.04, 13.932], [-10.343, 4.365, 13.902], [-0.513, 5.592, 13.862], [-0.893, 1.914, 13.869], [-1.4, 7.522, 13.06], [-1.778, 3.84, 13.056], [2.016, 9.156, 13.062], [-4.409, 9.561, 13.065], [-4.79, 5.884, 13.075], [-5.174, 2.206, 13.069], [-7.442, 11.62, 13.064], [-7.821, 7.92, 13.076], [-8.191, 4.242, 13.078], [1.647, 5.464, 13.074], [-11.22, 6.295, 13.075], [2.902, 7.228, 11.583], [-9.966, 8.046, 11.583], [-10.345, 4.364, 11.583], [-0.126, 9.273, 11.583], [-0.505, 5.591, 11.583], [-0.883, 1.909, 11.583], [-3.154, 11.319, 11.583], [-3.532, 7.637, 11.583], [-3.911, 3.955, 11.583], [-6.56, 9.682, 11.583], [-6.939, 6.0, 11.583], [-1.388, 7.5, 10.768], [-1.766, 3.818, 10.768], [2.018, 9.137, 10.768], [-4.416, 9.546, 10.768], [-4.794, 5.864, 10.768], [-5.172, 2.182, 10.768], [-7.443, 11.592, 10.768], [-7.822, 7.91, 10.768], [-8.2, 4.228, 10.768], [1.64, 5.455, 10.768], [-11.228, 6.273, 10.768], [0.757, 7.364, 9.953], [0.378, 3.682, 9.953], [0.0, 0.0, 9.953], [-2.271, 9.41, 9.953], [-2.649, 5.728, 9.953], [-3.028, 2.046, 9.953], [-5.298, 11.455, 9.953], [-5.677, 7.773, 9.953], [-6.056, 4.091, 9.953], [-8.705, 9.819, 9.953], [-9.083, 6.137, 9.953], [-7.443, 11.592, 8.457], [-7.822, 7.91, 8.457], [-8.2, 4.228, 8.457], [2.018, 9.137, 8.457], [1.64, 5.455, 8.457], [-11.228, 6.273, 8.457], [-5.172, 2.182, 8.457], [-1.388, 7.5, 8.457], [-1.766, 3.818, 8.457], [-4.416, 9.546, 8.457], [-4.794, 5.864, 8.457], [0.757, 7.364, 7.642], [0.378, 3.682, 7.642], [0.0, 0.0, 7.642], [-2.271, 9.41, 7.642], [-2.649, 5.728, 7.642], [-3.028, 2.046, 7.642], [-5.298, 11.455, 7.642], [-5.677, 7.773, 7.642], [-6.056, 4.091, 7.642], [-8.705, 9.819, 7.642], [-9.083, 6.137, 7.642], [2.902, 7.228, 7.0], [-9.966, 8.046, 7.0], [-10.345, 4.364, 7.0], [-0.126, 9.273, 7.0], [-0.505, 5.591, 7.0], [-0.883, 1.909, 7.0], [-3.154, 11.319, 7.0], [-3.532, 7.637, 7.0], [-3.911, 3.955, 7.0], [-6.56, 9.682, 7.0], [-6.939, 6.0, 7.0]]}, "structure_after_dft": {"cell_A": [[4.163, 9.0, 0.0], [-12.489, 4.5, 0.0], [0.0, 0.0, 27.492]], "symbols": ["Sn", "Sn", "Se", "Se", "Sn", "Sn", "Se", "Se", "Sn", "Sn", "Se", "Se", "Sn", "Sn", "Se", "Se", "Sn", "Sn", "Se", "Se", "Sn", "Sn", "Se", "Se", "Sn", "Sn", "Se", "Se", "Si", "Si", "Si", "Si", "Si", "Si", "Si", "Si", "Si", "Si", "Si", "Co", "Co", "Co", "Co", "Co", "Co", "Co", "Co", "Co", "Co", "Co", "Si", "Si", "Si", "Si", "Si", "Si", "Si", "Si", "Si", "Si", "Si", "Si", "Si", "Si", "Si", "Si", "Si", "Si", "Si", "Si", "Si", "Si", "Co", "Co", "Co", "Co", "Co", "Co", "Co", "Co", "Co", "Co", "Co", "Si", "Si", "Si", "Si", "Si", "Si", "Si", "Si", "Si", "Si", "Si", "Si", "Si", "Si", "Si", "Si", "Si", "Si", "Si", "Si", "Si", "Si", "Co", "Co", "Co", "Co", "Co", "Co", "Co", "Co", "Co", "Co", "Co", "Si", "Si", "Si", "Si", "Si", "Si", "Si", "Si", "Si", "Si", "Si"], "positions_A": [[-10.182, 13.021, 17.107], [-7.947, 15.034, 20.243], [-10.057, 13.298, 19.962], [-7.854, 15.281, 17.552], [-10.181, 17.276, 16.446], [-8.077, 19.503, 20.001], [-10.004, 17.639, 19.725], [-8.056, 20.14, 17.299], [-6.324, 13.005, 16.859], [-3.924, 15.008, 20.214], [-5.905, 13.114, 19.593], [-3.728, 15.342, 17.527], [-5.829, 16.941, 16.856], [-3.923, 19.648, 20.09], [-5.935, 17.821, 19.391], [-3.957, 20.056, 17.415], [-1.804, 8.516, 17.326], [0.295, 10.535, 20.329], [-1.82, 8.65, 20.071], [0.078, 10.821, 17.641], [-1.924, 12.598, 17.36], [0.481, 14.918, 20.278], [-1.848, 13.204, 19.993], [0.377, 15.391, 17.63], [-1.588, 17.215, 17.325], [0.198, 19.541, 20.261], [-1.896, 17.706, 19.974], [0.149, 19.829, 17.552], [0.736, 7.313, 14.656], [0.33, 3.667, 14.584], [-0.082, -0.017, 14.595], [-2.252, 9.345, 14.664], [-2.676, 5.724, 14.592], [-3.075, 1.928, 14.652], [-5.25, 11.341, 14.609], [-5.69, 7.757, 14.587], [-6.025, 4.073, 14.661], [-8.622, 9.886, 14.682], [-8.994, 6.103, 14.618], [-3.549, 7.638, 13.951], [-3.867, 3.921, 14.011], [-0.122, 9.231, 13.968], [-6.559, 9.699, 13.936], [-6.928, 5.99, 13.947], [-3.124, 11.302, 13.976], [2.883, 7.224, 13.971], [-9.952, 8.079, 14.302], [-10.334, 4.366, 14.224], [-0.524, 5.575, 13.956], [-0.911, 1.936, 13.988], [-1.395, 7.52, 13.145], [-1.782, 3.842, 13.084], [2.006, 9.161, 13.124], [-4.4, 9.555, 13.137], [-4.78, 5.853, 13.157], [-5.153, 2.195, 13.161], [-7.432, 11.646, 13.155], [-7.843, 7.949, 13.178], [-8.206, 4.216, 13.176], [1.648, 5.458, 13.179], [-11.215, 6.29, 13.217], [2.902, 7.228, 11.674], [-9.966, 8.046, 11.674], [-10.345, 4.364, 11.674], [-0.126, 9.273, 11.674], [-0.505, 5.591, 11.674], [-0.883, 1.909, 11.674], [-3.154, 11.319, 11.674], [-3.532, 7.637, 11.674], [-3.911, 3.955, 11.674], [-6.56, 9.682, 11.674], [-6.939, 6.0, 11.674], [-1.388, 7.5, 10.869], [-1.766, 3.818, 10.869], [2.018, 9.137, 10.869], [-4.416, 9.546, 10.869], [-4.794, 5.864, 10.869], [-5.172, 2.182, 10.869], [-7.443, 11.592, 10.869], [-7.822, 7.91, 10.869], [-8.2, 4.228, 10.869], [1.64, 5.455, 10.869], [-11.228, 6.273, 10.869], [0.757, 7.364, 10.016], [0.378, 3.682, 10.016], [0.0, 0.0, 10.016], [-2.271, 9.41, 10.016], [-2.649, 5.728, 10.016], [-3.028, 2.046, 10.016], [-5.298, 11.455, 10.016], [-5.677, 7.773, 10.016], [-6.056, 4.091, 10.016], [-8.705, 9.819, 10.016], [-9.083, 6.137, 10.016], [-7.443, 11.592, 8.558], [-7.822, 7.91, 8.558], [-8.2, 4.228, 8.558], [2.018, 9.137, 8.558], [1.64, 5.455, 8.558], [-11.228, 6.273, 8.558], [-5.172, 2.182, 8.558], [-1.388, 7.5, 8.558], [-1.766, 3.818, 8.558], [-4.416, 9.546, 8.558], [-4.794, 5.864, 8.558], [0.757, 7.364, 7.726], [0.378, 3.682, 7.726], [0.0, 0.0, 7.726], [-2.271, 9.41, 7.726], [-2.649, 5.728, 7.726], [-3.028, 2.046, 7.726], [-5.298, 11.455, 7.726], [-5.677, 7.773, 7.726], [-6.056, 4.091, 7.726], [-8.705, 9.819, 7.726], [-9.083, 6.137, 7.726], [2.902, 7.228, 7.017], [-9.966, 8.046, 7.017], [-10.345, 4.364, 7.017], [-0.126, 9.273, 7.017], [-0.505, 5.591, 7.017], [-0.883, 1.909, 7.017], [-3.154, 11.319, 7.017], [-3.532, 7.637, 7.017], [-3.911, 3.955, 7.017], [-6.56, 9.682, 7.017], [-6.939, 6.0, 7.017]]}}, {"contact_thickness": "12 planes", "contact_strains": [0.0084, -0.0305], "area_A2": 131.15, "weight": 0.5, "values": {"electron_barrier_eV": 1.032, "hole_barrier_eV": 0.513, "work_function_of_slab_underside_eV": 5.245, "vacuum_level_change_on_adding_sheet_eV": -0.782, "rigid_work_of_separation_J_per_m2": 1.01, "spacing_between_outer_planes_A": 2.453}, "largest_force_eV_per_A": 0.022, "structure_from_learned_potential": {"cell_A": [[4.163, 9.0, 0.0], [-12.489, 4.5, 0.0], [0.0, 0.0, 30.594]], "symbols": ["Sn", "Sn", "Se", "Se", "Sn", "Sn", "Se", "Se", "Sn", "Sn", "Se", "Se", "Sn", "Sn", "Se", "Se", "Sn", "Sn", "Se", "Se", "Sn", "Sn", "Se", "Se", "Sn", "Sn", "Se", "Se", "Si", "Si", "Si", "Si", "Si", "Si", "Si", "Si", "Si", "Si", "Si", "Co", "Co", "Co", "Co", "Co", "Co", "Co", "Co", "Co", "Co", "Co", "Si", "Si", "Si", "Si", "Si", "Si", "Si", "Si", "Si", "Si", "Si", "Si", "Si", "Si", "Si", "Si", "Si", "Si", "Si", "Si", "Si", "Si", "Co", "Co", "Co", "Co", "Co", "Co", "Co", "Co", "Co", "Co", "Co", "Si", "Si", "Si", "Si", "Si", "Si", "Si", "Si", "Si", "Si", "Si", "Si", "Si", "Si", "Si", "Si", "Si", "Si", "Si", "Si", "Si", "Si", "Co", "Co", "Co", "Co", "Co", "Co", "Co", "Co", "Co", "Co", "Co", "Si", "Si", "Si", "Si", "Si", "Si", "Si", "Si", "Si", "Si", "Si", "Si", "Si", "Si", "Si", "Si", "Si", "Si", "Si", "Si", "Si", "Si", "Co", "Co", "Co", "Co", "Co", "Co", "Co", "Co", "Co", "Co", "Co", "Si", "Si", "Si", "Si", "Si", "Si", "Si", "Si", "Si", "Si", "Si"], "positions_A": [[-10.282, 12.455, 20.56], [-8.206, 14.742, 23.591], [-10.292, 12.872, 23.32], [-8.189, 15.069, 20.889], [-10.263, 16.976, 20.613], [-8.188, 19.24, 23.594], [-10.295, 17.362, 23.336], [-8.221, 19.594, 20.895], [-6.153, 12.547, 20.602], [-4.09, 14.778, 23.503], [-6.114, 12.874, 23.37], [-4.07, 15.097, 20.765], [-6.166, 17.006, 20.525], [-4.067, 19.236, 23.509], [-6.118, 17.367, 23.336], [-4.042, 19.596, 20.794], [-1.956, 7.994, 20.618], [0.129, 10.24, 23.565], [-1.98, 8.378, 23.32], [0.097, 10.601, 20.848], [-1.962, 12.4, 20.548], [0.123, 14.738, 23.556], [-1.983, 12.9, 23.209], [0.142, 15.078, 20.853], [-1.934, 16.877, 20.546], [0.106, 19.271, 23.546], [-1.954, 17.384, 23.22], [0.121, 19.613, 20.845], [0.752, 7.342, 17.588], [0.366, 3.664, 17.591], [-0.005, -0.016, 17.598], [-2.269, 9.371, 17.627], [-2.66, 5.697, 17.601], [-3.039, 2.019, 17.599], [-5.294, 11.414, 17.594], [-5.688, 7.758, 17.639], [-6.054, 4.056, 17.683], [-8.685, 9.805, 17.616], [-9.062, 6.099, 17.628], [-3.538, 7.635, 16.978], [-3.915, 3.95, 16.97], [-0.13, 9.267, 16.959], [-6.561, 9.686, 16.94], [-6.924, 5.988, 16.968], [-3.147, 11.304, 16.97], [2.902, 7.226, 16.98], [-9.958, 8.04, 17.03], [-10.343, 4.364, 16.999], [-0.512, 5.592, 16.959], [-0.892, 1.913, 16.966], [-1.4, 7.521, 16.158], [-1.777, 3.84, 16.154], [2.016, 9.155, 16.16], [-4.409, 9.56, 16.163], [-4.79, 5.884, 16.174], [-5.174, 2.205, 16.167], [-7.442, 11.619, 16.162], [-7.822, 7.92, 16.174], [-8.192, 4.241, 16.176], [1.646, 5.463, 16.172], [-11.22, 6.295, 16.174], [2.902, 7.228, 14.681], [-9.966, 8.046, 14.681], [-10.345, 4.364, 14.681], [-0.126, 9.273, 14.681], [-0.505, 5.591, 14.681], [-0.883, 1.909, 14.681], [-3.154, 11.319, 14.681], [-3.532, 7.637, 14.681], [-3.911, 3.955, 14.681], [-6.56, 9.682, 14.681], [-6.939, 6.0, 14.681], [-1.388, 7.5, 13.872], [-1.766, 3.818, 13.872], [2.018, 9.137, 13.872], [-4.416, 9.546, 13.872], [-4.794, 5.864, 13.872], [-5.172, 2.182, 13.872], [-7.443, 11.592, 13.872], [-7.822, 7.91, 13.872], [-8.2, 4.228, 13.872], [1.64, 5.455, 13.872], [-11.228, 6.273, 13.872], [0.757, 7.364, 13.067], [0.378, 3.682, 13.067], [0.0, 0.0, 13.067], [-2.271, 9.41, 13.067], [-2.649, 5.728, 13.067], [-3.028, 2.046, 13.067], [-5.298, 11.455, 13.067], [-5.677, 7.773, 13.067], [-6.056, 4.091, 13.067], [-8.705, 9.819, 13.067], [-9.083, 6.137, 13.067], [-7.443, 11.592, 11.568], [-7.822, 7.91, 11.568], [-8.2, 4.228, 11.568], [2.018, 9.137, 11.568], [1.64, 5.455, 11.568], [-11.228, 6.273, 11.568], [-5.172, 2.182, 11.568], [-1.388, 7.5, 11.568], [-1.766, 3.818, 11.568], [-4.416, 9.546, 11.568], [-4.794, 5.864, 11.568], [0.757, 7.364, 10.762], [0.378, 3.682, 10.762], [0.0, 0.0, 10.762], [-2.271, 9.41, 10.762], [-2.649, 5.728, 10.762], [-3.028, 2.046, 10.762], [-5.298, 11.455, 10.762], [-5.677, 7.773, 10.762], [-6.056, 4.091, 10.762], [-8.705, 9.819, 10.762], [-9.083, 6.137, 10.762], [2.902, 7.228, 9.953], [-9.966, 8.046, 9.953], [-10.345, 4.364, 9.953], [-0.126, 9.273, 9.953], [-0.505, 5.591, 9.953], [-0.883, 1.909, 9.953], [-3.154, 11.319, 9.953], [-3.532, 7.637, 9.953], [-3.911, 3.955, 9.953], [-6.56, 9.682, 9.953], [-6.939, 6.0, 9.953], [-5.298, 11.455, 8.456], [-5.677, 7.773, 8.456], [-6.056, 4.091, 8.456], [0.0, 0.0, 8.456], [-8.705, 9.819, 8.456], [-9.083, 6.137, 8.456], [-3.028, 2.046, 8.456], [0.757, 7.364, 8.456], [0.378, 3.682, 8.456], [-2.271, 9.41, 8.456], [-2.649, 5.728, 8.456], [2.902, 7.228, 7.641], [-9.966, 8.046, 7.641], [-10.345, 4.364, 7.641], [-0.126, 9.273, 7.641], [-0.505, 5.591, 7.641], [-0.883, 1.909, 7.641], [-3.154, 11.319, 7.641], [-3.532, 7.637, 7.641], [-3.911, 3.955, 7.641], [-6.56, 9.682, 7.641], [-6.939, 6.0, 7.641], [-7.443, 11.592, 7.0], [-7.822, 7.91, 7.0], [-8.2, 4.228, 7.0], [2.018, 9.137, 7.0], [1.64, 5.455, 7.0], [-11.228, 6.273, 7.0], [-5.172, 2.182, 7.0], [-1.388, 7.5, 7.0], [-1.766, 3.818, 7.0], [-4.416, 9.546, 7.0], [-4.794, 5.864, 7.0]]}, "structure_after_dft": {"cell_A": [[4.163, 9.0, 0.0], [-12.489, 4.5, 0.0], [0.0, 0.0, 30.594]], "symbols": ["Sn", "Sn", "Se", "Se", "Sn", "Sn", "Se", "Se", "Sn", "Sn", "Se", "Se", "Sn", "Sn", "Se", "Se", "Sn", "Sn", "Se", "Se", "Sn", "Sn", "Se", "Se", "Sn", "Sn", "Se", "Se", "Si", "Si", "Si", "Si", "Si", "Si", "Si", "Si", "Si", "Si", "Si", "Co", "Co", "Co", "Co", "Co", "Co", "Co", "Co", "Co", "Co", "Co", "Si", "Si", "Si", "Si", "Si", "Si", "Si", "Si", "Si", "Si", "Si", "Si", "Si", "Si", "Si", "Si", "Si", "Si", "Si", "Si", "Si", "Si", "Co", "Co", "Co", "Co", "Co", "Co", "Co", "Co", "Co", "Co", "Co", "Si", "Si", "Si", "Si", "Si", "Si", "Si", "Si", "Si", "Si", "Si", "Si", "Si", "Si", "Si", "Si", "Si", "Si", "Si", "Si", "Si", "Si", "Co", "Co", "Co", "Co", "Co", "Co", "Co", "Co", "Co", "Co", "Co", "Si", "Si", "Si", "Si", "Si", "Si", "Si", "Si", "Si", "Si", "Si", "Si", "Si", "Si", "Si", "Si", "Si", "Si", "Si", "Si", "Si", "Si", "Co", "Co", "Co", "Co", "Co", "Co", "Co", "Co", "Co", "Co", "Co", "Si", "Si", "Si", "Si", "Si", "Si", "Si", "Si", "Si", "Si", "Si"], "positions_A": [[-9.997, 12.872, 20.153], [-7.874, 14.914, 23.33], [-9.983, 13.157, 23.0], [-7.786, 15.08, 20.602], [-10.123, 17.268, 19.52], [-8.047, 19.429, 22.967], [-9.998, 17.595, 22.67], [-8.006, 20.112, 20.246], [-5.994, 12.856, 20.198], [-3.92, 14.853, 23.379], [-5.898, 12.952, 23.231], [-3.775, 15.15, 20.637], [-5.854, 16.789, 19.886], [-3.918, 19.52, 23.086], [-5.935, 17.697, 22.392], [-3.837, 19.919, 20.395], [-1.779, 8.505, 20.36], [0.397, 10.422, 23.315], [-1.701, 8.537, 23.083], [0.165, 10.725, 20.616], [-1.861, 12.531, 20.432], [0.496, 14.854, 23.304], [-1.793, 13.086, 23.072], [0.381, 15.366, 20.663], [-1.678, 17.056, 20.41], [0.267, 19.44, 23.394], [-1.847, 17.618, 23.028], [0.275, 19.704, 20.714], [0.723, 7.305, 17.71], [0.335, 3.67, 17.634], [-0.031, -0.006, 17.66], [-2.259, 9.338, 17.722], [-2.677, 5.722, 17.647], [-3.08, 1.933, 17.7], [-5.277, 11.404, 17.646], [-5.694, 7.777, 17.66], [-6.044, 4.068, 17.724], [-8.62, 9.902, 17.771], [-9.017, 6.071, 17.65], [-3.561, 7.633, 16.992], [-3.877, 3.919, 17.044], [-0.125, 9.226, 16.995], [-6.564, 9.709, 16.964], [-6.928, 5.994, 16.985], [-3.131, 11.293, 17.012], [2.874, 7.23, 17.013], [-9.946, 8.082, 17.326], [-10.347, 4.382, 17.077], [-0.534, 5.569, 16.976], [-0.92, 1.939, 17.025], [-1.412, 7.515, 16.221], [-1.79, 3.842, 16.16], [2.017, 9.164, 16.207], [-4.408, 9.562, 16.224], [-4.788, 5.854, 16.239], [-5.165, 2.192, 16.241], [-7.452, 11.64, 16.225], [-7.841, 7.95, 16.264], [-8.188, 4.218, 16.232], [1.648, 5.462, 16.256], [-11.226, 6.312, 16.26], [2.902, 7.228, 14.719], [-9.966, 8.046, 14.719], [-10.345, 4.364, 14.719], [-0.126, 9.273, 14.719], [-0.505, 5.591, 14.719], [-0.883, 1.909, 14.719], [-3.154, 11.319, 14.719], [-3.532, 7.637, 14.719], [-3.911, 3.955, 14.719], [-6.56, 9.682, 14.719], [-6.939, 6.0, 14.719], [-1.388, 7.5, 13.942], [-1.766, 3.818, 13.942], [2.018, 9.137, 13.942], [-4.416, 9.546, 13.942], [-4.794, 5.864, 13.942], [-5.172, 2.182, 13.942], [-7.443, 11.592, 13.942], [-7.822, 7.91, 13.942], [-8.2, 4.228, 13.942], [1.64, 5.455, 13.942], [-11.228, 6.273, 13.942], [0.757, 7.364, 13.154], [0.378, 3.682, 13.154], [0.0, 0.0, 13.154], [-2.271, 9.41, 13.154], [-2.649, 5.728, 13.154], [-3.028, 2.046, 13.154], [-5.298, 11.455, 13.154], [-5.677, 7.773, 13.154], [-6.056, 4.091, 13.154], [-8.705, 9.819, 13.154], [-9.083, 6.137, 13.154], [-7.443, 11.592, 11.636], [-7.822, 7.91, 11.636], [-8.2, 4.228, 11.636], [2.018, 9.137, 11.636], [1.64, 5.455, 11.636], [-11.228, 6.273, 11.636], [-5.172, 2.182, 11.636], [-1.388, 7.5, 11.636], [-1.766, 3.818, 11.636], [-4.416, 9.546, 11.636], [-4.794, 5.864, 11.636], [0.757, 7.364, 10.859], [0.378, 3.682, 10.859], [0.0, 0.0, 10.859], [-2.271, 9.41, 10.859], [-2.649, 5.728, 10.859], [-3.028, 2.046, 10.859], [-5.298, 11.455, 10.859], [-5.677, 7.773, 10.859], [-6.056, 4.091, 10.859], [-8.705, 9.819, 10.859], [-9.083, 6.137, 10.859], [2.902, 7.228, 10.046], [-9.966, 8.046, 10.046], [-10.345, 4.364, 10.046], [-0.126, 9.273, 10.046], [-0.505, 5.591, 10.046], [-0.883, 1.909, 10.046], [-3.154, 11.319, 10.046], [-3.532, 7.637, 10.046], [-3.911, 3.955, 10.046], [-6.56, 9.682, 10.046], [-6.939, 6.0, 10.046], [-5.298, 11.455, 8.554], [-5.677, 7.773, 8.554], [-6.056, 4.091, 8.554], [0.0, 0.0, 8.554], [-8.705, 9.819, 8.554], [-9.083, 6.137, 8.554], [-3.028, 2.046, 8.554], [0.757, 7.364, 8.554], [0.378, 3.682, 8.554], [-2.271, 9.41, 8.554], [-2.649, 5.728, 8.554], [2.902, 7.228, 7.756], [-9.966, 8.046, 7.756], [-10.345, 4.364, 7.756], [-0.126, 9.273, 7.756], [-0.505, 5.591, 7.756], [-0.883, 1.909, 7.756], [-3.154, 11.319, 7.756], [-3.532, 7.637, 7.756], [-3.911, 3.955, 7.756], [-6.56, 9.682, 7.756], [-6.939, 6.0, 7.756], [-7.443, 11.592, 7.055], [-7.822, 7.91, 7.055], [-8.2, 4.228, 7.055], [2.018, 9.137, 7.055], [1.64, 5.455, 7.055], [-11.228, 6.273, 7.055], [-5.172, 2.182, 7.055], [-1.388, 7.5, 7.055], [-1.766, 3.818, 7.055], [-4.416, 9.546, 7.055], [-4.794, 5.864, 7.055]]}}], "notes_on_the_results": {"notes": ["in the first cell, the atoms of the sheet's lowest plane lie from 1.82 to 2.73 Å over the contact's top plane, and the barriers are means over places that differ by up to 0.34 eV", "in the second cell, the atoms of the sheet's lowest plane lie from 1.84 to 2.75 Å over the contact's top plane, and the barriers are means over places that differ by up to 0.24 eV", "a bond in the sheet has changed by over 10%, so the barriers only say where the free sheet's edges would lie"]}, "run_times": ["starting structure from the learned potential PET-MAD, 2 runs (127 to 160 atoms): 42 to 75 s each on 16 vCPUs (AMD EPYC, Intel Xeon).", "r²SCAN+rVV10 relaxation in our DFT code, 2 runs (127 to 160 atoms): 1,762 to 3,290 s each on 60 vCPUs (AMD EPYC).", "r²SCAN+rVV10 single point in our DFT code, 2 runs (127 to 160 atoms): 219 to 240 s each on 60 vCPUs (AMD EPYC).", "r²SCAN+rVV10 single points on the whole and its two parts in our DFT code, 2 runs (127 to 160 atoms): 350 to 432 s each on 60 vCPUs (AMD EPYC)."]}